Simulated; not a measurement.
{"formula": "BaSr3Pd8", "space_group": "R3m", "property": "plasma frequency and Fermi velocity", "method": {"name": "r²SCAN", "program": "The DFT code and BoltzTraP2 26.3.1", "known_error": "In our tests on 28 metals, its plasma frequencies missed the measured ones by 13% in the median and were mostly too high, most of all in the magnets Fe and FeSn, at 1.7 and 2.6 times the measured."}, "notes": ["BoltzTraP2 interpolated the bands from 663 irreducible k-points. The sums over the Fermi surface are at 300 K, without spin–orbit coupling. The plasma frequency is Drude's, unscreened. All electrons are taken to have one mean free path λ, which isn't calculated. Correlations that make electrons heavier are left out."], "structure": {"cell": {"a": 5.585, "c": 27.37}, "sites": [["Ba", "3a", 0, 0, 0], ["Sr", "3a", 0, 0, 0.1253], ["Sr", "3a", 0, 0, 0.4997], ["Sr", "3a", 0, 0, 0.6244], ["Pd", "3a", 0, 0, 0.312], ["Pd", "3a", 0, 0, 0.8126], ["Pd", "9b", 0.1665, 0.8335, 0.3968], ["Pd", "9b", 0.1672, 0.8328, 0.8947]], "relaxed_in": "r²SCAN", "starting_structure": "a calculated one from the Alexandria database"}, "values": {"plasma_frequency_eV": 2.54, "rms_fermi_velocity_1e5_m_per_s": 4.11, "resistivity_times_mean_free_path_1e-16_ohm_m2": 37.6, "lowest_plasma_frequency_eV": 2.52, "highest_plasma_frequency_eV": 2.58, "resistivity_times_mean_free_path_along_best_axis_1e-16_ohm_m2": 35.4, "resistivity_times_mean_free_path_along_worst_axis_1e-16_ohm_m2": 38.7}, "ground_state": {"method": "r²SCAN", "program": "dft", "energy_above_hull_meV_per_atom": 7, "magnetic_order": "none"}, "notes_on_the_results": {"notes": ["The plasma frequency is 2.52 eV in the ab plane and 2.58 along c, with a root mean square of 2.54. On their own k-mesh, these sums have 0.30 states per eV and atom at the Fermi level.", "The resistivity times λ is 38.7 × 10⁻¹⁶ Ω m² in the ab plane and 35.4 along c, with a harmonic mean of 37.6."]}, "run_times": {"this_property": ["r²SCAN single point with band energies (12 atoms, 196 k-points, bands at 42 k-points): 43 s on 4 vCPUs (AMD EPYC).", "r²SCAN single point with band energies, 6 runs (12 atoms, 196 k-points): from 18 s (bands at 98 k-points) to 49 s (bands at 320 k-points) on 16 vCPUs (AMD EPYC), summing to 3.8 min.", "BoltzTraP2, band interpolation and Boltzmann transport, 4 runs (12 atoms, 7 bands): from 3 s (42 irreducible k-points) to 9 s (663 irreducible k-points) on 4 vCPUs (AMD EPYC), summing to 23 s.", "Together these used 64 vCPU-minutes."]}}